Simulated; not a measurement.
{"property": "capture of carriers at a defect's level", "host": "Hf₀.₅Zr₀.₅O₂ in hafnia's polar orthorhombic form, with Hf and Zr in alternate (001) planes", "formula": "HfZrO4", "space_group": "Pc", "defect": "W on a site of Hf next to a vacancy of Hf", "symbol": "W_Hf–v_Hf", "level": "(+1/0)", "series": ["Capture at the levels of W_Hf–v_Hf in Hf₀.₅Zr₀.₅O₂ in hafnia's polar orthorhombic form, with Hf and Zr in alternate (001) planes", "Capture at the (+1/0) level of W_Hf in Hf₀.₅Zr₀.₅O₂ in hafnia's polar orthorhombic form, with Hf and Zr in alternate (001) planes, alone and with a neighbouring defect", "Capture at the (+1/0) level of v_Hf in Hf₀.₅Zr₀.₅O₂ in hafnia's polar orthorhombic form, with Hf and Zr in alternate (001) planes, alone and with a neighbouring defect"], "method": "Every value is calculated by DFT, and not measured, in our plane-wave PAW DFT code. Each is under its method's name: the screened hybrid HSE06; DD-r²SCAN, which is r²SCAN with a share of 1/ε∞ = 0.205 of unscreened exact exchange; the middle-range hybrid HISS; or plain r²SCAN, whose gap is too narrow. The cell has 144 sites, on r²SCAN's lattice, with one mean-value k-point and smooth cutoffs centred on 510 eV (HSE06 and HISS) and 540 eV (DD-r²SCAN and r²SCAN). Each charge's start came from a search of many sites, shapes and spins in r²SCAN and HSE06, on an earlier build. HSE06 relaxed those starts. To find two states that a downhill path joins, one charge's structure is then given the other charge and relaxed. Each method relaxed both states at those spins, and followed each along the line through the minima, with closed shells kept unpolarised. Lower electronic states were searched for at both minima's structures, and not at the other points. The points take a looser SCF tolerance than the default, which moved a test's energy by under 0.2 meV. Where the carrier leaves its orbital on the defect, the difference of the two curves is extended as a straight line. Levels have Kumagai and Oba's correction (Phys. Rev. B 89, 195205), and count from that method's own band edges. The ions beyond the cell are added, as a second vibration that a point charge displaces, to the relaxation energies, Huang–Rhys factors, light, barriers and cross-sections. Cross-sections follow Alkauskas, Yan and Van de Walle (Phys. Rev. B 90, 075202), on each method's anharmonic curves. All take HSE06's electron–phonon coupling with the bands within 26 meV of the edge, uncorrected for the cell's charge, and a point charge's Sommerfeld factor at HSE06's harmonic mean mass. That analysis is by our own code. There is no spin–orbit coupling, dispersion term, vibrational entropy or narrowing of the gap by vibrations.", "lab_check": {"result": "This kind missed most of the marks that were set before it was compared with measurements. Only its levels passed. The figures are HSE06's, mostly for Si, Ge and GaN, and no gate oxide or silicon nitride was checked.", "levels": "Passed in HSE06 and DD-r²SCAN, and missed in the other two. 55 of 57 were found, and missed by 0.13 eV on average (10% of the gap), and by up to 0.67. DD-r²SCAN's missed by 0.13, HISS's by 0.18 and r²SCAN's by 0.28. Differences within a host missed by 0.14 eV, which is 90% of their mean size, though those over 0.2 eV had the right sign in 93% of pairs. The only three in oxides (Ga₂O₃ and ZnO) were all about 0.4 eV too shallow (34 to 71% of their depth). HSE06's gaps of GaN and AlN are 8% too narrow, and the other hybrids' 5 to 16% too wide. Oxides' gaps may be further off.", "relaxation_energies": "Missed. 20 were too large by 0.17 eV on average (53% of the measured mean), as an offset and not a factor, and the other hybrids' were larger still. In GaN about 0.07 eV of that comes from how the measured ones are defined. Changes within a host were good to 28%, and those over 0.1 eV had the right sign in 96% of pairs. Ten phonon energies were 37% too low, largely as they leave out the ions beyond the cell.", "light": "Missed. All 16 energies were too low, by 0.45 eV on average (17%; DD-r²SCAN's missed by 12% and HISS's by 11%) and by up to 1.3 in ZnO, though changes over 0.2 eV within a host all had the right sign. Ten widths in GaN were within 11% on average, but their order was unreliable.", "cross_sections": "Missed badly. 30 of 44 got a value. The 16 that release under three times their relaxation energy were off by a median factor of 10, and by up to 10⁵. The other 14 were off by a median factor of about 6,000, and by up to 10¹⁰ or more, nearly all too low, as were all 7 at attractive centres.", "barriers": "Missed. The cross-sections' own had a value for only 11, which missed by 0.02 eV on average, or as much as their size. Of the 16 classical barriers on the curves, 8 were under 0.1 eV, and the rest were 0.12 to 2.3 eV. So a high barrier or a small cross-section here doesn't show that the real capture is slow."}, "known_error": "A random sample, of 69 levels of 25 defects, was repeated in HSE06 in a cell about twice as large, at one k-point. In gaps over 2 eV the levels moved by 0.3% of the gap on average, the relaxation energies by 1.5% of their mean and the barriers by 5% of theirs. In narrower gaps those were 1.3%, 7% and 27%, the last mostly in a few cases. Cross-sections typically moved under twofold, but at worst by over 10⁵ (in Ge). By the later, fuller set of those repeats, about one in nine distances between the minima, and one in seven Huang–Rhys factors, moved by 10% or more. Searching 26 crossings in all coordinates changed their barriers by about 20% of their mean, and lowered 5 by over 0.1 eV. In a small cell, VASP's HSE06 repeated 172 sums of the two relaxation energies to 0.3% of their mean in the wider gaps, and to 0.5% in the narrower. In one more it ended in another electronic state, and was 55% higher. A barrier that rests on an extended curve is rough. Searching 61 defects again, with three times the random moves, found a lower state at 7 of their 183 stable charges (4%).", "definitions": "Q is the mass-weighted distance along the straight line from the higher charge's minimum (x = 0) to the lower's (x = 1). A charge's relaxation energy is its energy at the other's structure above its own minimum. Its phonon energy is from the cell's curvature along Q about that minimum, and its Huang–Rhys factor counts the phonons in its relaxation. A barrier on the curves is the least classical energy at which the two states meet, with the carrier at its band's edge. Tunnelling or a crossing off the line can make a real activation energy far lower, and a repulsive centre's field adds to it. Marcus's is (released − λ)²/4λ, for the mean relaxation energy λ, where the two are within twofold. A capture is inverted if it releases more than the final charge's relaxation energy. Light's energies are vertical ones, between the level and that band's edge. They're given where they lie in the gap and both charges keep the carrier on the defect, and don't show that it glows. A width is at half height, for a Gaussian. It takes one vibration along the line for all those in the cell, and so is narrower than they would give wherever soft and stiff ones both take part. A cross-section is for direct capture by many phonons alone, into one final structure, and is the coefficient over √(3kT/m), with the density-of-states mass. It leaves out capture through excited or hydrogen-like states, other vibrations, Auger capture and light, so a real one can be far larger. The carrier is taken to be in its band, though many oxides trap holes by themselves. A host's atom between the sites, with an empty site beside it, has sometimes just swung aside by about 1 Å, with its bonds whole. A small v is a vacancy.", "notes_with_values_in_HSE06_unless_they_name_another_method": ["In this host HSE06 traps a hole with no defect, about 0.35 eV from its band's edge. So a defect binds one only by as much as its level is deeper than that.", "Some of these results are doubtful; see the notes after them."], "band_gap_eV": {"HSE06": 5.62, "DD-r²SCAN": 6.33, "HISS": 6.49, "r²SCAN": 4.47}, "level_above_valence_band_eV": {"HSE06": 1.65, "DD-r²SCAN": 2.0, "HISS": 2.17, "r²SCAN": 0.86}, "distance_between_the_minima_u½Å": {"HSE06": 2.78, "DD-r²SCAN": 2.8, "HISS": 2.75, "r²SCAN": 2.72}, "longest_move_of_an_atom_Å": {"HSE06": 0.25, "DD-r²SCAN": 0.26, "HISS": 0.25, "r²SCAN": 0.25}, "part_of_each_relaxation_energy_from_ions_beyond_the_cell_eV": 0.29, "states": [{"charge": 1, "net_spin_μB": 1, "structure_in_HSE06": "One O lies between the sites, with 1 O at 1.31 Å and 1 Zr at 2.44 Å. One W lies on a 7-fold site of Hf, with 7 O at 1.85 to 2.15 Å. A 3-fold site of O is empty, 1.11 Å from the O and 5.32 Å from the W. A 7-fold site of Hf is empty, 1.57 Å from the O and 3.45 Å from the W. The two empty sites are 2.04 Å apart. Those two atoms are 4.45 Å apart.", "relaxation_is_a_rough_one_from_an_extended_curve_in": "r²SCAN", "relaxation_energy_eV": {"HSE06": 1.5, "DD-r²SCAN": 1.55, "HISS": 1.65, "r²SCAN": 1.12}, "phonon_energy_meV": {"HSE06": 37, "DD-r²SCAN": 37, "HISS": 39, "r²SCAN": 35}, "Huang_Rhys_factor": {"HSE06": 37.0, "DD-r²SCAN": 38.0, "HISS": 39.0, "r²SCAN": 28.0}}, {"charge": 0, "net_spin_μB": 0, "structure_in_HSE06": "One W lies on a 7-fold site of Hf, with 7 O at 1.86 to 2.16 Å. A 7-fold site of Hf is empty, 3.45 Å from the W. Of the host's other atoms, these have drawn together: O–O from 2.72 to 1.45 Å. Of the host's other atoms, these have drawn apart: Hf–O from 2.14 to 3.23 Å.", "relaxation_energy_eV": {"HSE06": 1.59, "DD-r²SCAN": 1.62, "HISS": 1.69, "r²SCAN": 1.44}, "phonon_energy_meV": {"HSE06": 40, "DD-r²SCAN": 40, "HISS": 42, "r²SCAN": 38}, "Huang_Rhys_factor": {"HSE06": 36.0, "DD-r²SCAN": 37.0, "HISS": 37.0, "r²SCAN": 34.0}}], "electron_capture": {"reaction": "W_Hf–v_Hf(+1) + e⁻ → W_Hf–v_Hf(0)", "centre": "attractive", "energy_released_eV": {"HSE06": 3.97, "DD-r²SCAN": 4.33, "HISS": 4.32, "r²SCAN": 3.6}, "Marcus's_barrier_eV": {"HSE06": 0.95, "DD-r²SCAN": 1.19, "HISS": 1.05, "r²SCAN": 1.05}, "emitted_light_eV": {"HSE06": 2.38, "DD-r²SCAN": 2.71, "HISS": 2.63, "r²SCAN": 2.16}, "its_width_at_0_K_eV": {"HSE06": 0.61, "DD-r²SCAN": 0.62, "HISS": 0.64, "r²SCAN": 0.59}, "absorbed_light_that_frees_the_carrier_eV": {"HSE06": 5.47, "DD-r²SCAN": 5.88, "HISS": 5.98}, "doubts_on_the_cross_section": "With the coupling at W_Hf–v_Hf(+1) instead, HSE06 gives under 1e-24 cm². An attractive centre often captures much faster through its hydrogen-like states.", "direct_multiphonon_cross_section_at_300_K_cm²": {"HSE06": 1.7e-23, "DD-r²SCAN": "under 1e-24", "HISS": 1e-24, "r²SCAN": 1e-22}, "in_HSE06": {"coupling_eV_per_u½Å": 0.032, "coupling_taken_at": "W_Hf–v_Hf(0)", "Sommerfeld_factor_at_300_K": 9.2, "coefficient_at_300_K_cm³_per_s": 1.4e-16, "cross_section_cm²": {"150 K": "under 1e-24", "450 K": 4.6e-22}, "its_activation_energy_near_300_K_eV": 0.18}}, "hole_capture": {"reaction": "W_Hf–v_Hf(0) + h⁺ → W_Hf–v_Hf(+1)", "centre": "neutral", "energy_released_eV": {"HSE06": 1.65, "DD-r²SCAN": 2.0, "HISS": 2.17, "r²SCAN": 0.86}, "barrier_rests_on_an_extended_curve_in": "HSE06, DD-r²SCAN, HISS and r²SCAN", "barrier_on_the_curves_eV": {"HSE06": 0.01, "DD-r²SCAN": 0.04, "HISS": 0.05, "r²SCAN": 0.02}, "Marcus's_barrier_eV": {"HSE06": 0.0, "DD-r²SCAN": 0.03, "HISS": 0.04, "r²SCAN": 0.03}, "emitted_light_eV": {"HSE06": 0.15, "DD-r²SCAN": 0.45, "HISS": 0.52}, "absorbed_light_that_frees_the_carrier_eV": {"HSE06": 3.24, "DD-r²SCAN": 3.62, "HISS": 3.86, "r²SCAN": 2.3}, "no_cross_section": "No usable electron–phonon coupling was obtained."}, "agreement_between_methods": {"the_level_lies": {"in the gap's lower half": "HSE06, DD-r²SCAN, HISS and r²SCAN"}, "the_lower_barrier_on_the_curves_is": {"the hole's": "HSE06, DD-r²SCAN, HISS and r²SCAN"}, "the_electron's_capture_is": {"inverted": "HSE06, DD-r²SCAN, HISS and r²SCAN"}, "the_hole's_capture_is": {"inverted": "HSE06, DD-r²SCAN and HISS", "not inverted": "r²SCAN"}, "range_of_λ_among_the_hybrids_as_percent_of_its_mean": 8}, "atoms_in_HSE06": {"orbital_that_takes_the_carrier": "By Löwdin's projections at x = 0.5 and one k-point, which can make like atoms differ, it has 59% on O1 (mostly p) and 25% on O2 (mostly p), and 2% on the half of the atoms that is furthest from the defect.", "bonds_and_near_distances_that_change_most_Å_from_+1_to_0": ["Zr1–O1 2.436 → 2.123", "O2–Zr1 3.079 → 2.774", "O3–O2 3.242 → 3.483", "O12–O1 2.958 → 3.183", "O2–O12 3.079 → 3.291", "Zr2–O2 2.384 → 2.227", "O2–O1 1.309 → 1.449", "O2–Hf2 2.283 → 2.145", "Zr1–O14 2.096 → 2.194"], "shortest_distances_between_a_vacancy's_neighbours_Å": ["O–O 1.31 → 1.45 (2.72 in the perfect crystal)", "O–O 2.55 → 2.55 (2.53 in the perfect crystal)", "O–O 2.73 → 2.74 (2.53 in the perfect crystal)", "O–O 2.82 → 2.82 (2.53 in the perfect crystal)", "O–O 2.77 → 2.90 (2.54 in the perfect crystal)", "O–O 2.97 → 2.98 (2.66 in the perfect crystal)"], "columns": "atom | place at x = 0, in Å from the defect's middle | move to x = 1, in Å | moments at x = 0 and 1, in μB | Bader charges likewise", "nearest_atoms": ["O1 | -0.29 1.21 -0.32 | -0.15 0.03 -0.20 | 0.59 0.00 | -0.28 -0.64", "W1 | 2.12 -2.49 0.32 | 0.00 0.00 0.00 | 0.00 0.00 | 3.23 3.22", "O2 | 0.98 0.87 -0.36 | 0.02 0.15 -0.20 | 0.32 0.00 | -0.53 -0.80", "O3 | 0.96 -1.74 1.56 | 0.00 0.00 0.01 | 0.00 0.00 | -1.18 -1.18", "O4 | 1.39 -4.13 -0.17 | 0.00 -0.01 0.00 | 0.00 0.00 | -1.22 -1.23", "O5 | 0.87 -1.83 -0.98 | -0.01 -0.01 0.01 | 0.01 0.00 | -1.23 -1.23", "O6 | 3.15 -1.18 -0.84 | 0.00 -0.01 0.01 | 0.00 0.00 | -1.30 -1.30", "O7 | 3.84 -3.45 -0.29 | 0.00 -0.01 -0.01 | 0.00 0.00 | -1.32 -1.33", "O8 | 2.69 -3.57 2.06 | 0.00 0.00 -0.01 | 0.00 0.00 | -1.32 -1.32", "O9 | 3.40 -1.27 1.55 | 0.01 -0.01 0.01 | 0.00 0.00 | -1.34 -1.34", "O10 | -2.04 3.54 -0.89 | -0.02 0.06 0.01 | 0.00 0.00 | -1.40 -1.40", "O11 | -1.97 -1.27 1.68 | 0.00 0.01 0.00 | 0.00 0.00 | -1.29 -1.29", "Zr1 | -0.73 2.52 -2.32 | 0.05 -0.05 0.09 | 0.01 0.00 | 2.72 2.72", "Hf1 | -3.26 2.54 0.48 | 0.03 0.00 -0.01 | 0.00 0.00 | 2.75 2.75", "O12 | 0.07 0.73 2.58 | 0.00 -0.01 0.01 | 0.00 0.00 | -1.27 -1.27", "O13 | 0.11 0.79 -2.97 | 0.03 0.02 -0.12 | 0.00 0.00 | -1.35 -1.35", "Hf2 | 2.23 2.61 0.42 | -0.07 -0.05 -0.05 | 0.02 0.00 | 2.77 2.78", "Zr2 | 1.82 -0.27 -2.28 | -0.04 0.04 0.05 | 0.00 0.00 | 2.73 2.75", "O14 | -1.83 3.88 -3.47 | 0.00 -0.01 0.02 | 0.00 0.00 | -1.38 -1.40"]}, "curves_in_HSE06": {"columns": "x | Q in u½Å | the cell's energy in eV above its own minimum, of W_Hf–v_Hf(+1) | of W_Hf–v_Hf(0). Brackets mark a point that the curve leaves out, as one charge's electrons are changing their state there or before it, and a dash one that wasn't obtained.", "points": ["-1.45 | -4.04 | 2.590 | (6.421)", "-1.06 | -2.95 | 1.396 | 4.839", "-0.69 | -1.93 | 0.598 | 3.454", "-0.33 | -0.93 | 0.140 | 2.236", "0.00 | 0.00 | 0.000 | 1.303", "0.25 | 0.70 | 0.078 | 0.754", "0.50 | 1.39 | 0.313 | 0.345", "0.75 | 2.09 | 0.701 | 0.089", "1.00 | 2.78 | 1.217 | 0.000", "1.32 | 3.66 | (1.730) | 0.154", "1.62 | 4.50 | – | 0.618", "1.91 | 5.33 | – | 1.420", "2.21 | 6.15 | – | 2.620"]}, "host_crystal": {"primitive_cell_Å": ["0.0000 5.0511 0.0000", "-0.0077 0.0000 5.0781", "5.2654 0.0000 -0.0080"], "supercell_matrix": [[-2, 1, -1], [1, -2, -1], [-1, -2, 1]], "nearest_image_Å": 12.5, "means_over_directions_in_r²SCAN": {"optical_permittivity": 4.88, "static_permittivity": 23.6, "mean_longitudinal_optical_phonon_meV": 83}, "masses_of_one_band_and_valley_in_HSE06": {"electron": {"density_of_states": 1.8, "harmonic_mean": 1.8}, "hole": {"density_of_states": 2.5, "harmonic_mean": 1.7}}}, "notes_on_the_results": {"notes_with_values_in_HSE06_unless_they_name_another_method": ["W_Hf–v_Hf(0) is never the lowest charge (a negative U), by at least 0.01 eV: +1 and -2 are equal at 1.65 eV from the valence band's edge."]}, "run_times": ["HSE06 relaxation and search for lower electronic states in our DFT code, 3 runs (143 atoms): 29 to 53 s each on one H100.", "HSE06 in our DFT code: both charges' relaxations, the points of both curves, and the searches for lower electronic states (143 atoms): 252 s on one H100.", "HSE06 relaxation of the perfect supercell, and band edges in the primitive cell, in our DFT code (144 atoms): 24 s on one H200.", "HSE06 electron–phonon couplings with the band edges in our DFT code (143 atoms): 156 s on one H100.", "DD-r²SCAN in our DFT code: both charges' relaxations, the points of both curves, and the searches for lower electronic states (143 atoms): 270 s on one H100.", "DD-r²SCAN relaxation of the perfect supercell, and band edges in the primitive cell, in our DFT code (144 atoms): 24 s on one H200.", "HISS in our DFT code: both charges' relaxations, the points of both curves, and the searches for lower electronic states (143 atoms): 338 s on one H100.", "HISS relaxation of the perfect supercell, and band edges in the primitive cell, in our DFT code (144 atoms): 34 s on one H200.", "r²SCAN in our DFT code: both charges' relaxations, the points of both curves, and the searches for lower electronic states (143 atoms): 1,011 s on 32 vCPUs (Intel Xeon 6975P-C).", "r²SCAN relaxation of the perfect supercell, and band edges in the primitive cell, in our DFT code (144 atoms): 17 s on 32 vCPUs (AMD EPYC)."]}